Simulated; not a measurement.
{"formula": "LaAl4", "space_group": "I4/mmm", "property": "Raman spectrum", "method": {"name": "harmonic modes at Γ, from force constants by perturbation theory in r²SCAN", "program": "Our DFT code, with our own scripts for the modes and their symmetries", "known_error": "In our tests on 8 metals, half of 23 measured Raman lines were met within 2.1%, but three were 13 to 15% off."}, "notes": ["The lines' areas aren't calculated.", "The k-points can move a metal's low modes far: in our tests a denser mesh raised one by half in one metal, and made a large imaginary one real in another."], "caution": "Some of these results are doubtful; see the notes after them.", "structure": {"cell": {"a": 4.366, "c": 11.133}, "sites": [["La", "2a", 0, 0, 0], ["Al", "4d", 0, 0.5, 0.25], ["Al", "4e", 0, 0, 0.3846]], "relaxed_in": "r²SCAN", "starting_structure": "a calculated one from the Materials Project"}, "values": {"lines_allowed_by_symmetry": 4, "strongest_line_cm-1": null, "strongest_line_percent_of_area": null, "strongest_line_efficiency_1e-9_per_cm_per_sr": null, "total_efficiency_1e-9_per_cm_per_sr": null, "lines": [{"frequency_cm-1": 112, "symmetry": "Eg", "kinetic_energy_and_motion": "Al 100%"}, {"frequency_cm-1": 254, "symmetry": "B1g", "kinetic_energy_and_motion": "Al 100%"}, {"frequency_cm-1": 323, "symmetry": "Eg", "kinetic_energy_and_motion": "Al 100%"}, {"frequency_cm-1": 374, "symmetry": "A1g", "kinetic_energy_and_motion": "Al 100%"}], "optical_modes_by_where_symmetry_allows_them": {"Raman": "A1g + B1g + 2Eg", "infrared": "2A2u + 2Eu"}}, "ground_state": {"method": "r²SCAN", "program": "our DFT code", "energy_above_hull_meV_per_atom": 5, "magnetic_order": "none"}, "repeats": [{"of": "the Raman spectrum", "report": ["Where the record gives no value, any figure that this repeat has for it isn't a value either.", "The force constants were calculated again, by displacements in VASP with r²SCAN, on the first calculation's structure, with no atom relaxed again. The highest mode lies at 373 cm⁻¹."]}], "notes_on_the_results": {"notes": ["In r²SCAN the crystal has no gap, so any laser would be in resonance.", "A separate calculation of its harmonic spectrum, by frozen waves, found no imaginary mode at its own wavevectors."]}, "run_times": {"this_property": ["Our DFT code, r²SCAN DFPT Γ-point phonons with their ground state (5 atoms, 864 k-points): 46 s on 16 vCPUs (AMD EPYC)."]}}